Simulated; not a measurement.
{"formula": "Ag2ZrTi2S6", "space_group": "P-31m", "property": "orbital make-up of the electronic states", "method": {"name": "r²SCAN, with Löwdin's projections of the states", "program": "our DFT code", "known_error": "In our tests on 61 crystals, our DFT code and VASP agreed within 0.05 eV on a centre and 1 point on a share nine times in ten, but another choice of orbitals often changes a share by 10 to 60% of itself, and typically moves a centre by 0.1 eV, or by 0.3 for an early metal's d and 0.7 for a metal's p."}, "notes": ["Our DFT code projects the states on free atoms' orbitals, made orthogonal by Löwdin's method, and our own script averages over energy, so counts and shares are approximate.", "A shell's centre is the mean energy of the middle 80% of its filled states, over all its element's atoms, and its marks are the means around their 10% and 90% points. Its count includes its share of the bonds, so a formally empty shell has one too.", "Energies are from the Fermi level, and states are counted down to −12 eV, or −17 for Zr 4d, Ti 3d and S 3p. A shell may have gaps between its marks, so its centre is a mean and needn't be a level. Weight in a distant band can pull a mark far out, and the centre too.", "Densities of states are of both spins, and are converged to about 5%, except beside narrow peaks and in dips. Those at the Fermi level are averaged over about 0.1 eV, so beside a steep edge they take in its tail.", "The rest of the states lies in shells that aren't named, such as most elements' outer s, or in no orbital, as between the atoms. Most metals' empty p shells aren't projected on, so their neighbours' counts and shares take in part of that weight.", "The remaining notes are on the crystal's structure and ground state.", "Without a U, r²SCAN can turn an insulating sulfide or selenide with moments into a metal, as r²SCAN did GaV₄S₈ in our tests, though most such metals had no gap in HSE06 either.", "r²SCAN can give a metal moments that are too large, or that the real one lacks, and can choose the wrong order."], "values": {"filled_shells": {"Ag 4d": {"electrons_per_atom": 9.8, "centre_eV": -4.33, "lower_mark_eV": -5.6, "upper_mark_eV": -2.5}, "Zr 4d": {"electrons_per_atom": 2.7, "centre_eV": null, "lower_mark_eV": null, "upper_mark_eV": -1.4}, "Ti 3d": {"electrons_per_atom": 2.7, "centre_eV": -3.03, "lower_mark_eV": null, "upper_mark_eV": -0.1}, "S 3p": {"electrons_per_atom": 4.7, "centre_eV": -4.04, "lower_mark_eV": -5.9, "upper_mark_eV": -2.0}}, "states_at_the_fermi_level_per_eV_per_atom": 0.45, "mean_states_per_eV_per_atom_in_ranges_from_the_fermi_level": {"−1.5 to 0 eV": 0.18, "−0.3 to 0 eV": 0.44, "0 to 0.3 eV": 0.35, "0 to 1.5 eV": 0.55}, "shares_at_the_fermi_level_percent": {"Ti 3d": 73, "S 3p": 14, "Zr 4d": 7, "Ag 4d": 1, "the rest": 5}, "states_at_the_fermi_level_per_eV_per_atom_of_its_element": {"Ag 4d": 0.036, "Zr 4d": 0.35, "Ti 3d": 1.78, "S 3p": 0.12}}, "structure": {"cell": {"a": 6.201, "c": 6.463}, "sites": [["Ag", "2c", "1/3", "2/3", 0], ["Zr", "1b", 0, 0, 0.5], ["Ti", "2d", "1/3", "2/3", 0.5], ["S", "6k", 0.3394, 0, 0.2775]], "relaxed_in": "r²SCAN", "starting_structure": "a calculated one from the Alexandria database"}, "ground_state": {"method": "r²SCAN", "program": "our DFT code", "energy_above_hull_meV_per_atom": 62, "magnetic_order": "antiferromagnetic"}, "notes_on_the_results": {"notes": ["Part of Zr 4d lies far down, among the s bands, which pull its lower mark down to −11.2 eV, and can pull its centre too, which comes out at −4.47 eV, so neither is given as a value.", "Part of Ti 3d lies far down, among the s bands, which pull its lower mark down to −7.8 eV, so that isn't given as a value.", "Within 1.5 eV of the Fermi level the density of states, per eV and atom and averaged over about 0.1 eV, is highest (0.77) at +0.55 eV. It stays above half of that from +0.28 to +1.08 eV. Unaveraged, it is under 0.002, as in a gap or a very light band, from about −1.03 to −0.63 eV."]}, "run_times": {"this_property": ["Our DFT code, r²SCAN single point with density of states (22 atoms, 147 k-points, 720-point k-mesh for the density of states, spin-polarised): 41 s on 16 vCPUs (AMD EPYC)."]}}